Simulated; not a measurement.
{"formula": "BaAu2P4", "space_group": "Fddd", "property": "vacancy", "of": {"defect": "P vacancy", "charge": 0}, "method": {"name": "r²SCAN supercell, relaxed in a fixed cell", "program": "dft", "known_error": "In 25 pure metals the vacancy's energy was 0.3 eV from the measured one on average and up to 1.1 eV off, and five vacancies other than O's in compounds with a gap were 0.2 to 1.1 eV too low; no alloy or metallic compound was checked, and of magnetic compounds only two oxides, whose O vacancies were 0.3 and 0.9 eV too high."}, "notes": ["It is in a supercell of 70 atoms that repeats every 10.7 Å.", "In the compound the chemical potential of P is at most its element's, and wherever it is lower, the vacancy costs less by as much.", "This functional tends to spread electrons that may really be localised, with a distortion and a deep level, and no starting structure was made to localise a single one.", "Only the neutral defect was calculated, though in a crystal with a gap a charged one may cost less.", "The values leave out spin–orbit coupling."], "caution": "Some of these results are doubtful; see the notes after them.", "values": {"formation_energy_with_its_atom_put_in_its_element_eV": 1.74, "the_same_with_no_atom_moved_eV": 2.8, "element_as": "black P (space group Cmce; measured enthalpies usually start from red P or else from white P, which lies higher)", "change_of_net_moment_muB": null}, "structure": {"origin_choice": 2, "cell": {"a": 6.456, "b": 9.061, "c": 22.313}, "sites": [["Ba", "8a", 0.125, 0.125, 0.125], ["Au", "16g", 0.125, 0.125, 0.2892], ["P", "32h", 0.0638, 0.0116, 0.546]], "relaxed_in": "r²SCAN", "starting_structure": "a measured one from the Crystallography Open Database"}, "ground_state": {"method": "r²SCAN", "program": "dft", "energy_above_hull_meV_per_atom": 0, "magnetic_order": "none"}, "notes_on_the_results": {"notes": ["Relaxing moves the nearest atoms: 2 P by between 0.93 Å inwards and 0.14 Å outwards; 1 Au by 0.17 Å inwards. The distances that shorten by 0.4 Å or more, to under 3.6 Å, are 1 Au–P from 3.51 to 2.50 Å, 1 P–P from 3.46 to 2.26 Å, 2 Au–P from 4.01 to 3.50 Å and 1 Au–P from 4.22 to 3.60 Å.", "It has no moment in this cell, where both spins share an odd number of electrons equally, though a lone vacancy would have at least one unpaired. The crystal's gap in r²SCAN is 0.46 eV, and the vacancy leaves 1.0 electrons in the conduction band or near it. Electrons or holes crowd the band of so small a cell, and an estimate of that, 0.04 eV, has been taken off the energy. Even so, the vacancy's energy can lie 0.5 eV from a lone one's.", "One Ba lies 8.3 Å away, about as far as the supercell reaches, yet its bond to one P, which is 5.4 Å from the defect, goes from 3.94 to 4.11 Å. So the distortion may be that of the defect and its copies together, and a lone one's may differ. A learned potential (PET-OMat) gave DFT its first guess. It also pushed the atoms around this vacancy to look for other minima, and the lowest that it reached in that way led DFT to the form that counts. Such a search can miss a still lower one. Also relaxed: the same site from its first guess, 0.07 eV higher (its largest move is Au's 0.77 Å and its shortest new contact is Au–P at 2.47 Å).", "The remaining notes are on the crystal's structure and ground state.", "In r²SCAN, a gap as narrow as this crystal's is often half the real one, or less."]}, "run_times": {"this_property": ["The learned potential PET-OMat, relaxations of a supercell with a vacancy (69 atoms, 1 defect position): 43 s on 16 vCPUs (AMD EPYC).", "r²SCAN relaxation in a fixed cell, 6 runs (8 k-points): from 52 s (69 atoms, 5 steps) to 3.1 min (69 atoms, spin-polarised, 6 steps) on 16 vCPUs, summing to 9.1 min.", "r²SCAN single point, 10 runs: from 22 s (14 atoms, 150 k-points) to 2.9 min (69 atoms, 30 k-points, spin-polarised) on 16 vCPUs (AMD EPYC), summing to 11 min.", "r²SCAN single point (14 atoms, 40 k-points): 13 s on 4 vCPUs (AMD EPYC).", "Together these used 5.6 vCPU-hours.", "Its runs, timed or not, include those on the perfect crystal, but not any shared ones behind its element's energy."]}}